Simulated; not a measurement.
{"property": "migration barrier of a dopant or an impurity", "host": "Al2O3", "host_structure": "θ-phase", "guest": "Zr", "defect": "interstitial Zr", "charge": 2, "unpaired_electrons": 0, "choice_of_charge": "A rough first look in r²SCAN tried the charges +4, +3 and +2. This one was taken as the lowest of those over part of the gap. It needn't be the stable one at a given Fermi level.", "definition": "The highest point of the lowest path that was found on which the guest can travel without end in at least one direction, counted from the defect's lowest form (a form is a relaxed local minimum), at a fixed charge and spin. As for diffusion in equilibrium, the path needn't pass through that form, though a guest that starts there has to get out of it first. The guest may take a host atom's site while that atom stays beside it (within 3.3 Å for the lowest form, unless the path has a lower one, and about 4.7 Å on the way, or 0.3 Å more in the larger cell). It leaves out the energy to form the defect, and any trapping at others.", "method": "Plane-wave PAW DFT in our DFT code, on the host's r²SCAN lattice, with the supercell fixed and all atoms free. Forms were relaxed from many starts and joined by climbing-image elastic bands, in r²SCAN at 420 eV, in 100 sites with one mean-value k-point. The search then went on from its low forms and hops in 240 sites with the Γ point. In all it took 427 relaxations and 417 bands in r²SCAN. r²SCAN's barrier is from single points on the deciding structures, at 520 eV with one mean-value k-point. HSE06's adds to each of those the change from r²SCAN to HSE06 in the 100-site cell, where both relaxed the forms and the bands. HSE06 had no search of its own. The barrier has no spin polarisation. Single points at 420 eV, with the searches' k-points, then tested the lowest form and the highest saddle against r²SCAN's triplet and, if that lay under 2.5 eV above, against a start with opposite spins. Warnings about magnetism can come from those. A charged cell has a uniform background, and no correction, which would nearly cancel in a barrier. There is no zero-point, thermal, spin–orbit or added dispersion term.", "known_errors": "Against measured barriers of interstitials, r²SCAN missed 13 in covalent semiconductors, mostly silicon, by 0.11 eV on average (at worst 0.75 too low); 5 of H, Li and He in TiO₂, SnO₂ and In₂O₃ by 0.42 eV on average (at worst 1.15 too low); and 10 loosely measured ones, most in nitrides, by 0.43 eV on average (at worst 1.15 too low). HSE06 did about as well. None was of a halogen or in HfO₂, ZrO₂ or Al₂O₃, and a measured barrier can include trapping or be along a harder direction. The search can miss a lower form or path. A second one, with other random starts and twice the effort, moved 3 of 97 barriers by over 0.1 eV. VASP, on the same structures, came within 0.02 eV of 18 r²SCAN barriers of closed-shell defects in hosts with a gap, on average, and 0.11 at worst.", "migration_barrier_eV": {"r2SCAN": 1.81, "HSE06": 1.83}, "r2SCAN_barrier_is_for_travel": "along [0 0 1]", "directions": {"about": "These are r²SCAN's as relaxed, and those by extent count from form A. Directions and planes are in the conventional cell, and stand for their equivalents, which together may span more dimensions than one path does. All but the lowest had a lighter search, and so are upper bounds.", "r2SCAN_barriers_by_extent_of_travel_eV": {"along [0 0 1]": 1.8, "within the (1 0 0) plane": 2.41, "in all three dimensions": 2.91}, "if_it_never_rests_on_a_host_site": {"r2SCAN_barrier_eV": 1.12, "from_a_form_whose_r2SCAN_energy_is_eV": 0.68, "which_is": "Zr between the sites, with a displaced Al atom 2.5 Å from it. Nearest to the guest are 3 O at 1.97 to 2.10 Å and 3 O at 2.31 to 2.38 Å."}}, "path": {"about": "Structures and energies here are r²SCAN's as relaxed, before the final single points, and energies count from form A. A letter stands for all of a form's copies by symmetry, and a hop may be taken either way. Up to five of the lowest forms are listed, with those on the path. Other atoms than those named may lie well off their sites.", "forms": {"A": {"r2SCAN_energy_eV": 0.0, "is": "Zr on a site of Al, with a displaced Al atom 2.8 Å from it. Nearest to the guest are 6 O at 2.03 to 2.20 Å."}, "B": {"r2SCAN_energy_eV": 0.19, "is": "Zr on a site of Al, with a displaced Al atom 2.7 Å from it. Nearest to the guest are 6 O at 2.05 to 2.28 Å."}, "C": {"r2SCAN_energy_eV": 0.34, "is": "Zr on a site of Al, with a displaced Al atom 3.0 Å from it. Nearest to the guest are 6 O at 2.04 to 2.19 Å."}, "D": {"r2SCAN_energy_eV": 0.68, "is": "Zr between the sites, with a displaced Al atom 2.5 Å from it. Nearest to the guest are 3 O at 1.97 to 2.10 Å and 3 O at 2.31 to 2.38 Å."}, "E": {"r2SCAN_energy_eV": 0.69, "is": "Zr 0.8 Å from a site of Al, with a displaced Al atom 2.6 Å from it. Nearest to the guest are 3 O at 1.95 to 2.02 Å and 1 O at 2.41 Å."}, "F": {"r2SCAN_energy_eV": 1.04, "is": "Zr between the sites, with a displaced Al atom 2.5 Å from it. Nearest to the guest are 6 O at 1.98 to 2.34 Å and 1 Al at 2.47 Å."}, "G": {"r2SCAN_energy_eV": 1.14, "is": "Zr between the sites, with a displaced Al atom 2.6 Å from it. Nearest to the guest are 6 O at 1.99 to 2.30 Å."}, "H": {"r2SCAN_energy_eV": 1.28, "is": "Zr between the sites. Nearest to the guest are 6 O at 2.05 to 2.28 Å."}}, "hops": [{"hop": 1, "between": ["D", "H"], "largest_moves": "Al by 1.1 Å and Zr by 0.8 Å", "r2SCAN_energies_along_it_eV": [0.68, 1.11, 1.29, 1.31, 1.46, 1.28]}, {"hop": 2, "between": ["H", "G"], "largest_moves": "Al by 0.8 Å", "r2SCAN_energies_along_it_eV": [1.28, 1.32, 1.43, 1.23, 1.14]}, {"hop": 3, "between": ["D", "G"], "largest_moves": "Al by 0.8 Å", "r2SCAN_energies_along_it_eV": [0.68, 0.74, 1.0, 1.18, 1.14]}, {"hop": 4, "between": ["F", "D"], "largest_moves": "Zr by 1.8 Å", "r2SCAN_energies_along_it_eV": [1.04, 1.11, 1.42, 1.73, 1.45, 0.85, 0.68]}, {"hop": 5, "between": ["F", "F"], "largest_moves": "Al by 1.3 Å, Al by 1.3 Å and Zr by 1.1 Å", "r2SCAN_energies_along_it_eV": [1.04, 1.47, 1.75, 1.8, 1.75, 1.47, 1.04], "is_the_highest": true}], "a_sequence_of_hops_that_repeats": [1, 2, 3, 4, 5, 4], "at_the_highest_saddle": "Nearest to the guest are 6 O at 2.12 to 2.18 Å.", "r2SCAN_top_of_the_lowest_path_found_that_passes_through_A_as_relaxed_eV": 2.41}, "other_spins_with_energies_over_this_lowest_form": [{"unpaired_electrons": 2, "lowest_form_eV": {"r2SCAN_in_the_smaller_cell": 0.58}, "top_of_its_path_eV": {"r2SCAN_in_the_smaller_cell": 2.05}}], "r2SCAN_as_relaxed_by_sites_in_the_supercell_eV": {"100": 1.78, "240": 1.8, "100, for the larger cell's form and saddle": 1.78}, "structures": {"about": "The cells are the host's r²SCAN ones. The atoms are those within 4.5 Å of the guest, in Å from it, as r²SCAN relaxed them. The saddle needn't lie beside the lowest form.", "space_group": "C2/m (12)", "conventional_cell_ang": [[11.807, 0.0, 0.0], [0.0, 2.909, 0.0], [-1.365, 0.0, 5.451]], "supercell_ang": [[2.729, 8.728, -10.903], [2.729, -8.728, -10.903], [-13.171, 0.0, 5.451]], "lowest_form": ["Zr 0.00 0.00 0.00", "O -0.20 1.68 1.11", "O -1.83 0.10 -1.04", "O 2.09 0.01 0.29", "O 0.30 -1.54 -1.50", "O 0.14 -1.75 1.32", "O 0.28 1.57 -1.52", "Al -1.48 -1.27 1.97", "Al -2.94 -0.01 0.41", "Al 0.16 3.03 -0.16", "Al 0.24 -3.04 -0.16", "Al -1.54 -1.43 -2.24", "Al -1.54 1.51 -2.24", "Al 0.26 1.56 2.81", "O 1.27 0.15 3.01", "Al 2.99 -1.47 0.51", "Al 2.98 1.51 0.51", "O -1.65 -2.89 -0.73", "Al 0.80 -1.50 3.00", "O 2.51 0.03 -2.41", "Al 1.61 -1.44 -2.75", "O -1.68 2.97 -0.77", "Al 1.60 1.50 -2.75", "O -1.14 0.02 -3.35", "O 2.00 2.94 0.21", "O 2.06 -2.94 0.19", "O -2.81 -0.07 2.39", "O -0.89 -1.39 3.76", "O -3.87 1.46 0.22", "Al -2.96 2.93 0.49", "Al -3.03 -2.86 0.39", "O 3.24 -1.46 2.25", "O -3.97 -1.42 0.15", "O -2.56 -2.73 2.16", "O 3.41 1.52 2.21", "O -1.08 1.45 3.98", "O 1.21 2.99 3.03", "O -3.37 -1.44 -2.50", "O -3.37 1.50 -2.53", "O -2.59 2.91 2.21"], "highest_saddle": ["Zr 0.00 0.00 0.00", "O 0.21 -1.56 -1.41", "O 0.21 1.56 -1.41", "O -0.21 1.56 1.41", "O -0.21 -1.56 1.41", "O 1.98 0.00 0.93", "O -1.98 0.00 -0.93", "Al 2.61 0.00 -0.71", "Al -2.61 0.00 0.71", "Al 1.53 1.56 1.94", "Al -1.53 -1.56 -1.94", "Al 1.53 -1.56 1.94", "Al -1.53 1.56 -1.94", "Al 1.31 2.89 -1.10", "Al 1.31 -2.89 -1.10", "Al -1.31 2.89 1.10", "Al -1.31 -2.89 1.10", "O -1.33 0.00 -3.23", "O 1.33 0.00 3.23", "O 1.85 2.91 0.60", "O 1.85 -2.91 0.60", "O -1.85 -2.91 -0.60", "O -1.85 2.91 -0.60", "O 2.80 0.00 -2.46", "O -2.80 0.00 2.46", "O 4.00 1.31 -0.57", "O 4.00 -1.31 -0.57", "O -4.00 -1.31 0.57", "O -4.00 1.31 0.57", "Al 0.03 0.00 -4.35", "Al -0.03 0.00 4.35", "O 0.95 -1.46 -4.04", "O 0.95 1.46 -4.04", "O -0.95 -1.46 4.04", "O -0.95 1.46 4.04", "O 3.33 1.50 2.46", "O 3.33 -1.50 2.46", "O -3.33 -1.50 -2.46", "O -3.33 1.50 -2.46"]}, "warnings_in_any_run_including_those_set_aside": {"cutoff_below_recommended": "The cutoff of 420 eV is below the recommended 500 eV.", "changed_orbitals": "An atom's p, d or f electrons moved to other orbitals or atoms between two SCF runs.", "neb_electronic_states": "The barrier may be based on energies from two different electronic states.", "neb_end_point": "The last end point is at least 0.038 eV higher than another geometry on the same side of the energy maximum, so the barrier from this end point is underestimated.", "barrier_in_doubt": "The path is highest at an end point, so it has no barrier, to the accuracy of force_tolerance.", "changed_spin": "The magnetic moment of an atom or the cell changed by 0.3 Bohr magnetons between two SCF runs.", "lost_moment": "An atom or the cell lost its initial magnetic moment."}, "run_times": ["a first look at one charge, with several r²SCAN relaxations side by side, in our DFT code (101 atoms): 225 s on 16 vCPUs (AMD EPYC).", "a stretch of the search, which is many r²SCAN relaxations and elastic bands, in our DFT code, 11 runs (101 to 241 atoms): 440 to 6,972 s each on 16 vCPUs (AMD EPYC, Intel Xeon).", "r²SCAN single point, in our DFT code, 6 runs (101 atoms): 9 to 25 s each on 16 vCPUs (AMD EPYC).", "r²SCAN single point, at the higher cutoff and on the finer mesh, in our DFT code, 4 runs (241 atoms): 32 to 42 s each on 16 vCPUs (AMD EPYC).", "relaxations in r²SCAN and then in HSE06, in our DFT code, 2 runs (101 atoms): 73 to 76 s each on 16 vCPUs (AMD EPYC).", "elastic bands in r²SCAN and then in HSE06, with their ends' relaxations, in our DFT code, 2 runs (101 atoms): 417 to 480 s each on 16 vCPUs (AMD EPYC).", "HSE06 single point, in our DFT code (101 atoms): 42 s on 16 vCPUs (AMD EPYC).", "r²SCAN single points that test a closed shell against spin-polarised states, in our DFT code (241 atoms): 193 s on 16 vCPUs (AMD EPYC).", "r²SCAN and HSE06 single points that test a closed shell against spin-polarised states, in our DFT code, 2 runs (101 atoms): 332 to 364 s each on 16 vCPUs (AMD EPYC)."]}